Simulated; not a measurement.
{"material": "A free film of non-polar orthorhombic (Pbcn) Hf0.5Zr0.5O2 with (011) faces, 8 layers of cations thick, at its crystal's own lattice, bare", "series": ["A free film of Hf0.5Zr0.5O2, about 1.5 nm thick, at its crystal's own lattice, bare. What changes is the phase and its face.", "A free film of a compound in the phase non-polar orthorhombic (Pbcn) with (011) faces, 8 layers of cations thick, at its crystal's own lattice, bare. What changes is the compound.", "A free film of Hf0.5Zr0.5O2 with faces that come from the fluorite cube's {110}, 8 layers of cations thick, at its crystal's own lattice, bare. What changes is the phase and its face.", "A free film of non-polar orthorhombic (Pbcn) Hf0.5Zr0.5O2 with (011) faces, at its crystal's own lattice, bare. What changes is the thickness.", "A free film of non-polar orthorhombic (Pbcn) Hf0.5Zr0.5O2 with (011) faces, 8 layers of cations thick, at its crystal's own lattice, with both faces ended alike. What changes is the ending."], "method": "Plane-wave PAW DFT in VASP 6.6.1, with static nuclei and a 600 eV cutoff, on a neutral periodic film of Hf8Zr8O32 with 14 Å of vacuum and a dipole correction. It was cut from the crystal's r²SCAN+rVV10 structure (indexed on a cell of 4.949, 5.694 and 5.209 Å at 90.0°, 90.0° and 90.0°), with a face of 4.949 × 7.717 Å at 90.0°. Hf and Zr fill alternate planes, which cross the film. Energies are on a 2×1 k-mesh that is shifted off Γ. Levels are on a 2×2 one with Γ, which can miss a band's edge, and so are HSE06's energies, as differences from r²SCAN+rVV10's. One-shot HSE06 is HSE06's energy and levels on r²SCAN+rVV10's orbitals, without self-consistency. There is no vibrational energy, substrate or electrode. The learned potential PET-MAD, with an electrostatic term of ours, relaxed 948 arrangements of a face on 2 cuts between the layers of cations, with the inside held, and then 20 whole films. It also relaxed 11 starts made from the forms that like films take at another thickness or strain, in a smaller cell or in a like compound, or from its own with Hf and Zr exchanged. With steps from PET-MAD, r²SCAN+rVV10 relaxed 1 structure. No larger cell was searched, and no other phase unless this film or a like one fell into it. Every atom was free, with no symmetry. The other functionals' values are single points on that structure and on its crystal's. By our own marks, a film keeps its phase if at most a twentieth of its middle layers' bonds break, as few are new, and as vectors they lie within 0.35 Å of the crystal's on average. A bond that moves by over 1.2 Å counts as broken.", "known_errors": ["r²SCAN+rVV10's bare surface energies, as means over Wulff shapes, against 17 measured on oxides, nearly all by calorimetry on powders: 28% off on average (our mark is 25%), and 7 are too large in size; the changes between them are 79% off (mark 50%), and 37 of 49 go the right way. This missed our marks. The measurements disagree too: monoclinic ZrO2 has 3.45 J/m² by its heat of solution (Radha et al., 2009), and 1.93 by that of adsorbing water (Drazin and Castro, 2015).", "r²SCAN+rVV10's shifts of the outer atoms, against 18 from diffraction on TiO2, Al2O3, MgO and ZnO: 64% off on average (our mark is 40%), and 12 are too large in size; 16 of 18 have the right sign. This missed our marks.", "The crystals' ionisation energies in HSE06, one-shot or self-consistent, against 9 from photoemission on oxides and GaN: 7% off on average (our mark is 10%), and 3 are too large in size; the changes between them are 71% off (mark 50%), and 24 of 27 go the right way. This missed our marks.", "A search with twice the effort, from another seed, found a lower form, by over 0.02 J/m², in 0 of 40 bare films that keep their phase. The largest gain was 0.00 J/m², or 0% of their mean surface energy.", "The records give the forms so found, but a film with no such start may have missed as much.", "In PBEsol, Quantum ESPRESSO's energies for each area differ from VASP's by 1.1% on average, in 82 of our bare films.", "On average over the 306 of our bare Hf0.5Zr0.5O2 films that had both, one-shot HSE06 differs from self-consistent HSE06 by 0.2% in the energy for each area, +0.05 eV (+0.6%) in the ionisation energy and +0.13 eV (+2.4%) in the gap."], "thickness_at_the_crystal's_density_nm": 1.54, "r²SCAN+rVV10_phase": "Of the 66 bonds that its middle has as cut, it has broken 0, and it has made 2 new. As vectors they lie 0.13 Å from the crystal's. The coordination there is 5.8. So it keeps its phase.", "energies": {"about": "The film's energy over that of its crystal, for the area of its two faces, so it's their mean.", "surface_energy_J_per_m2": {"r²SCAN+rVV10": 1.944, "r²SCAN": 1.734, "PBEsol": 1.584, "LDA": 1.773, "one-shot HSE06": 1.603, "HSE06": 1.599, "spread_as_percent_of_the_main_value": 19}, "the_compound's_usual_phase": "monoclinic (P2₁/c)", "the_film's_energy_over_that_phase's_crystal_meV_per_cation": {"r²SCAN+rVV10": 711.1, "r²SCAN": 624.1, "PBEsol": 618.3, "LDA": 722.7, "one-shot HSE06": 559.7, "HSE06": 560.5}, "its_own_crystal's_part_of_that_meV_per_cation": {"r²SCAN+rVV10": 131.9, "r²SCAN": 107.4, "PBEsol": 146.2, "LDA": 194.4, "one-shot HSE06": 82.2, "HSE06": 84.1}}, "r²SCAN+rVV10_stress": {"about": "The film's stress beyond its crystal's, as the mean of its two faces. It's positive where a face would shrink, and x is along the cell's first axis.", "surface_stress_N_per_m": {"xx": -2.42, "yy": -0.75, "xy": -0.09}}, "levels_eV": {"the_top's_vacuum_over_the_bottom's": {"r²SCAN+rVV10": 0.28, "r²SCAN": 0.28, "PBEsol": 0.27, "LDA": 0.27, "HSE06": 0.29}, "about_the_edges": "Against the vacuum beside each face. The film's own edges are its last filled and first empty levels, wherever in the film they lie. The crystal's edges are those of the bulk, placed by the mean potential at the middle layers' cations, so they leave out surface states and confinement.", "the_film's_own_edges": {"r²SCAN+rVV10": {"top": {"ionisation_energy": 7.39, "electron_affinity": 2.95}, "bottom": {"ionisation_energy": 7.12, "electron_affinity": 2.67}, "gap": 4.45}, "one-shot HSE06": {"top": {"ionisation_energy": 8.16, "electron_affinity": 2.49}, "bottom": {"ionisation_energy": 7.88, "electron_affinity": 2.21}, "gap": 5.67}, "HSE06": {"top": {"ionisation_energy": 8.13, "electron_affinity": 2.6}, "bottom": {"ionisation_energy": 7.85, "electron_affinity": 2.31}, "gap": 5.54}}, "the_crystal's_edges": {"r²SCAN+rVV10": {"top": {"ionisation_energy": 8.0, "electron_affinity": 2.8}, "bottom": {"ionisation_energy": 7.72, "electron_affinity": 2.53}, "gap": 5.19}, "one-shot HSE06": {"top": {"ionisation_energy": 8.75, "electron_affinity": 2.34}, "bottom": {"ionisation_energy": 8.47, "electron_affinity": 2.06}, "gap": 6.41}, "HSE06": {"top": {"ionisation_energy": 8.77, "electron_affinity": 2.46}, "bottom": {"ionisation_energy": 8.48, "electron_affinity": 2.18}, "gap": 6.31}}}, "r²SCAN+rVV10_structure": {"about": "Coordinations are Hoppe's effective ones, with their weighted bond lengths. An anion's charge is Bader's, with its hydrogens'. A face's anions are those down to 1.2 Å under its outer layer of cations. As cut, each layer has cations at more than one height, and the spacings are between the layers' mean heights, not between single planes.", "space_group_within_0.05_A": "P1", "its_cut_leaves_two_like_faces": true, "the_crystal": {"coordination": 5.8, "bond_A": 2.089, "bader_charge_e": 2.68, "anions": ["8 O on 3 cations at 2.10 Å, -1.34 e"]}, "layers_of_cations_from_the_top": {"coordination": [4.5, 5.6, 5.9, 5.8, 5.8, 5.9, 5.6, 4.5], "bond_A": [2.015, 2.065, 2.096, 2.084, 2.084, 2.096, 2.069, 2.024], "bader_charge_e": [2.57, 2.65, 2.68, 2.68, 2.68, 2.68, 2.65, 2.57]}, "spacings_between_them_A": [1.547, 1.981, 1.986, 1.836, 1.995, 1.954, 1.553], "their_changes_from_the_crystal's_percent": [-19.5, 3.1, 3.3, -4.4, 3.8, 1.7, -19.2], "each_face's_anions_and_any_foreign_ones_inside": {"top": ["3 O on 2 cations at 1.98 Å, -1.25 e", "2 O on 3 cations at 2.07 Å, -1.32 e"], "bottom": ["3 O on 2 cations at 1.98 Å, -1.25 e", "2 O on 3 cations at 2.07 Å, -1.32 e"]}, "cell_A": [[4.949, 0.0, 0.0], [0.0, 7.717, 0.0], [0.0, 0.0, 28.9]], "fractional_positions": {"O": "0.6213 0.8452 0.7579; 0.2232 0.4511 0.7389; 0.7547 0.2461 0.7296; 0.2104 0.8520 0.7067; 0.7763 0.5988 0.6842; 0.2734 0.1716 0.6699; 0.7069 0.9753 0.6621; 0.2631 0.5725 0.6485; 0.7321 0.3271 0.6235; 0.2232 0.9039 0.6007; 0.7754 0.7174 0.5919; 0.2717 0.2947 0.5751; 0.7687 0.0604 0.5542; 0.2810 0.6258 0.5378; 0.7269 0.4477 0.5290; 0.2298 0.0225 0.5092; 0.7267 0.7861 0.4890; 0.2207 0.3599 0.4697; 0.7760 0.1810 0.4612; 0.2663 0.7487 0.4434; 0.7725 0.5130 0.4226; 0.2801 0.0906 0.4073; 0.7269 0.9036 0.3982; 0.2332 0.4810 0.3744; 0.7614 0.2329 0.3482; 0.1888 0.8323 0.3365; 0.7638 0.6352 0.3300; 0.2742 0.2092 0.3144; 0.6985 0.9559 0.2905; 0.2672 0.5667 0.2699; 0.7343 0.3613 0.2605; 0.1166 0.9624 0.2421", "Zr": "0.4517 0.6470 0.7233; 0.9990 0.3592 0.6854; 0.4966 0.1040 0.6069; 0.0106 0.8216 0.5387; 0.4965 0.5511 0.4751; 0.0080 0.2871 0.4058; 0.4888 0.0080 0.3474; 0.0039 0.7530 0.2761", "Hf": "0.5153 0.0478 0.7201; 0.9954 0.7891 0.6508; 0.5097 0.5166 0.5922; 0.9964 0.2525 0.5231; 0.5099 0.9821 0.4596; 0.9946 0.7009 0.3908; 0.5003 0.4437 0.3140; 0.9439 0.1590 0.2777"}}, "run_times": ["a crystal's r²SCAN+rVV10 relaxation in VASP, with steps from PET-MAD, 5 runs (12 to 24 atoms): 246 to 776 s each on 16 vCPUs (AMD EPYC, Intel Xeon).", "a search of the faces with the learned potential PET-MAD, 2 runs (48 atoms): 368 to 602 s each on 16 vCPUs (Intel Xeon).", "a film's r²SCAN+rVV10 relaxation in VASP, with steps from PET-MAD (48 atoms): 730 s on 16 vCPUs (AMD EPYC).", "relaxations with the learned potential PET-MAD, 3 runs (48 atoms): 31 to 63 s each on 8 vCPUs (AMD EPYC, Intel Xeon).", "a film's single points in VASP, in r²SCAN+rVV10, r²SCAN, PBEsol and the LDA, with Bader's charges by critic2 (48 atoms): 1,123 s on 16 vCPUs (AMD EPYC).", "a film's one-shot HSE06 single point in VASP, after one in r²SCAN+rVV10 (48 atoms): 1,046 s on 16 vCPUs (AMD EPYC).", "a film's HSE06 single point in VASP, after one in r²SCAN+rVV10 (48 atoms): 4,391 s on 32 vCPUs (Intel Xeon).", "a crystal's single points in VASP, in r²SCAN+rVV10, r²SCAN, PBEsol and the LDA, with Bader's charges by critic2 (12 atoms): 188 s on 8 vCPUs (AMD EPYC).", "a crystal's one-shot HSE06 single point in VASP, after one in r²SCAN+rVV10, 3 runs (12 atoms): 189 to 210 s each on 8 vCPUs (AMD EPYC).", "a crystal's HSE06 single point in VASP, after one in r²SCAN+rVV10 (12 atoms): 634 s on 16 vCPUs (Intel Xeon).", "a crystal's single points in VASP, in r²SCAN+rVV10, r²SCAN, PBEsol and the LDA, with Bader's charges by critic2, 2 runs (12 atoms): 199 to 322 s each on 16 vCPUs (AMD EPYC, Intel Xeon).", "a crystal's HSE06 single point in VASP, after one in r²SCAN+rVV10, 2 runs (12 atoms): 631 to 929 s each on 32 vCPUs (AMD EPYC, Intel Xeon)."]}